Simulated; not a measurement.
{"step": "cyclo[C(CHC)CHCHCHCH]* → cyclo[C(CHC)CCHCHCH]* + H*", "face": "RuAl(100)", "about": "Part of a network of reactions for the thermal atomic layer deposition of RuAl on itself. The slab was cut from the crystal at rev-vdW-DF2's lattice (a = 2.993 Å), and is 8.8 Å thick, with its lowest 57% of atoms held and Al outermost. In rev-vdW-DF2 it had the lowest surface energy of 8 endings of 5 low-index faces that aren't polar, each in its smallest cell, at chemical potentials midway between those of the film's equilibria with its two neighbouring solids. In rev-vdW-DF2's tests of this slab with Cl, CO and an adatom, a finer k-mesh than the energies' moved an energy of adsorption by up to 0.02 eV (0.9%), a wider cell (where the site was the same) by 0.02 eV (0.9%), and more held layers by 0.02 eV (1.2%), where the percentages are of those energies' mean size.", "method": "Plane-wave PAW DFT in our DFT code. rev-vdW-DF2 made the structures and vibrations, from starts that learned potentials proposed, and r²SCAN+rVV10, optB88-vdW and RPBE are single points on those structures. optB88-vdW is close kin to rev-vdW-DF2, so their agreement shows little, and RPBE has no dispersion, so it binds large fragments too weakly. A star marks what is adsorbed. Each fragment is alone in its cell on a clean face, where a film that grows is crowded and rough. Energies are electronic, with no zero-point energy unless they say so. The slab is Al48Ru36, with its lowest 48 atoms held, in a cell of 1.07 nm² by 25 Å, with a dipole correction. Its k-mesh is 2×2 shifted for structures and 3×3 for energies, which are extrapolated from a Gaussian smearing of 0.2 eV. Each energy had a search for lower electronic states. rev-vdW-DF2's also tested for a magnet, and the other methods have spin only where it found one. Wavenumbers are with the slab held still, so by the reduced mass the stretch of a bond to one of its atoms is too low, by up to about half where that atom is much the lighter. Reactants and products are each at their lowest found, and apart, from runs that aren't among those timed here. Atoms count as bonded within 1.22 times the sum of their covalent radii plus 0.1 Å, and hollows of different stacking aren't told apart.", "search": "The learned potential PET-MAD began 18 scans and 40 guesses with the bonds half made, and refined the lowest, which it also tried at 24 other places. Another learned potential climbed from 32 copies of the lowest tops. DFT tried 4 of the lowest paths, and a lower one may exist. Moves between sites and conformers are taken to be faster than the step. One calculator jumped between all these structures, which is the likely cause of any warning on its trajectory's energy.", "known_errors": ["Against 15 barriers of small molecules on Ru, Rh, Ir and NiAl, derived from measurements (three are those of functionals that match molecular beams, one of them RPBE), the mean absolute error was 0.41 eV (46% of the mean size) in rev-vdW-DF2, 0.50 (55%) in r²SCAN+rVV10, 0.35 (39%) in optB88-vdW and 0.16 (18%) in RPBE. On average rev-vdW-DF2 put the 7 from the gas 0.56 eV (77%) too low, the 5 splittings on the surface 0.29 eV (31%) too low and the 3 recombinations 0.28 eV (22%) too high. In rev-vdW-DF2, 29 differences between them of over 0.2 eV (0.87 on average) were 58% off, and 86% had the right sign. So rev-vdW-DF2 missed our pass mark (0.2 eV and 25%, with differences under 50% off and 85% right in sign). RPBE met it. Trends between faces are barely tested. No measured case had a halogen, a precursor or a large ligand, or was on Mo or a silicide.", "A random 162 steps were searched again on PET-MAD alone, about three times as hard and from another seed. In rev-vdW-DF2 its top was over 0.1 eV lower (about 14% of a typical barrier) in 24, and that much higher in 11. Only 10 of the lower ones were converged saddles that lead to the products, and those were at most 0.5 eV lower.", "As a test of the program alone, VASP made r²SCAN+rVV10 single points on the same structures for 1099 steps of smaller fragments without spin. Its barriers differed from our DFT code's by a mean 0.004 eV (0.6% of their mean size), and by at most 0.03."], "outcome": "The top is a saddle that was converged on DFT's forces, with a negative curvature along its mode. DFT relaxations from its two sides gave the structures before and after it. Those could stop at 0.05 eV/Å, so either may be a shelf and no true minimum.", "top_above_the_reactants_eV": {"rev-vdW-DF2": 1.48, "r²SCAN+rVV10": 1.52, "optB88-vdW": 1.5, "RPBE": 1.41, "range": "0.11 eV, 7% of their mean size (0.04 eV without RPBE)"}, "reaction_energy_eV": {"rev-vdW-DF2": 0.42, "r²SCAN+rVV10": 0.62, "optB88-vdW": 0.33, "RPBE": 0.41, "range": "0.29 eV, 65% of their mean size (0.29 eV without RPBE)", "signs": "agree"}, "rates": {"about": "By transition-state theory, at kT/h over the highest in free energy of the top and the two sides, with no tunnelling, diffusion or count of equivalent paths. Where two fragments meet, a constant is per site, and is to be multiplied by both coverages. The adsorbate's atoms vibrate harmonically on a rigid slab, with imaginary modes and those under 50 cm⁻¹ raised to that, which understates the entropy of what is loosely bound.", "°C": [200, 300, 400], "forward": {"rev-vdW-DF2_zero_point_change_to_the_top_eV": -0.12, "rev-vdW-DF2_prefactor_over_the_top_at_300_°C_per_s": "1.7e+12", "log10_rate_constant_per_s": {"rev-vdW-DF2": [-2.3, 0.2, 2.0], "r²SCAN+rVV10": [-2.7, -0.1, 1.8], "optB88-vdW": [-2.5, 0.1, 1.9], "RPBE": [-1.6, 0.9, 2.6], "range": [1.1, 1.0, 0.8], "range_without_RPBE": [0.4, 0.3, 0.2]}}, "backward": {"rev-vdW-DF2_zero_point_change_to_the_top_eV": 0.01, "rev-vdW-DF2_prefactor_over_the_top_at_300_°C_per_s": "3.7e+12", "log10_rate_constant_per_s": {"rev-vdW-DF2": [1.2, 3.2, 4.6], "r²SCAN+rVV10": [2.8, 4.5, 5.7], "optB88-vdW": [-0.1, 2.1, 3.7], "RPBE": [1.8, 3.7, 5.0], "range": [2.9, 2.4, 2.0], "range_without_RPBE": [2.9, 2.4, 2.0]}}}, "in_rev-vdW-DF2": {"apart": {"cyclo[C(CHC)CHCHCHCH]*": "C to 2 Al and 1 Ru; C to 1 Al (×2)", "cyclo[C(CHC)CCHCHCH]*": "C to 2 Al and 1 Ru; C to 1 Al (×3)", "H*": "H to 1 Al"}, "along_the_path": {"before": {"eV_against_the_top_on_the_structures_mesh": -1.48, "parting_C5–H6_Å": 1.1, "bonded": "C to 2 Al and 1 Ru; C to 1 Al (×2)"}, "top": {"eV_against_the_top_on_the_structures_mesh": 0.0, "parting_C5–H6_Å": 1.25, "bonded": "C to 2 Al and 1 Ru; C to 1 Al (×2); H to 1 Al"}, "after": {"eV_against_the_top_on_the_structures_mesh": -0.96, "parting_C5–H6_Å": 2.23, "bonded": "C to 2 Al and 1 Ru; C to 1 Al (×3); H to 1 Ru"}}, "at_the_top": {"bonds_to_the_slab_Å": {"C1–Al(s)": [1.94, 2.13], "C1–Ru(s)": [2.25], "C2–Al(s)": [2.47], "C5–Al(s)": [1.99], "H6–Al(s)": [1.89]}, "own_bonds_Å": {"C1–C2": 1.4, "C2–C4": 1.44, "C4–C5": 1.45, "C5–H6": 1.25, "C5–C7": 1.46, "C7–C9": 1.41, "C4–C11": 1.41, "C9–C11": 1.41}, "bader_charge_e": -2.41, "bader_charges_e": {"C1": -1.25, "C2": -0.14, "C4": -0.05, "C5": -0.65, "C7": -0.24, "C9": -0.04, "C11": -0.06}, "work_function_eV": {"clean": 3.36, "with_it": 3.76}, "d_band_centre_of_the_bonded_atoms_when_clean_eV": -1.24, "largest_move_of_a_slab_atom_Å": 0.22, "wavenumbers_cm-1": "99i 107 146 189 206 218 328 350 436 560 582 616 648 700 761 797 832 871 901 969 1003 1031 1075 1095 1178 1203 1220 1305 1323 1369 1405 1450 2947 3049 3097 3113", "structure_Å": "C1 0.00 0.00 1.05; C2 0.31 0.69 2.22; H3 -0.50 0.80 2.97; C4 1.58 1.23 2.64; C5 2.78 1.03 1.86; H6 2.44 1.73 0.89; C7 3.83 1.81 2.52; H8 4.90 1.68 2.39; C9 3.24 2.46 3.63; H10 3.77 3.08 4.35; C11 1.87 2.10 3.71; H12 1.17 2.45 4.47; Ru(s) 0.63 -0.24 -1.11; Al(s) 0.13 1.89 0.07; Al(s) -1.56 -0.71 0.14; Al(s) 2.80 0.02 0.15"}}, "doubts": ["Some of these results are doubtful; see the notes after them."], "notes_on_the_results": {"doubts": ["The top had the program's warning on its electronic state: density in vacuum."]}, "run_times": ["a search for a fragment's poses with the learned potential PET-MAD (96 atoms): 725 s on 16 vCPUs (AMD EPYC).", "a search for a step's saddles with the learned potential PET-MAD (96 atoms): 1,185 s on 16 vCPUs (AMD EPYC).", "rev-vdW-DF2 search for a saddle and its ends in our DFT code, with the learned potential PET-MAD choosing the steps, 2 runs (96 atoms): 510 to 1,078 s each on 16 vCPUs (AMD EPYC).", "rev-vdW-DF2 relaxation of a slab in our DFT code (84 atoms): 28 s on 16 vCPUs (AMD EPYC).", "rev-vdW-DF2 single point on a slab in our DFT code, with a search for lower electronic states, 3 runs (84 to 96 atoms): 19 to 194 s each on 16 vCPUs (AMD EPYC).", "r²SCAN+rVV10 single point on a slab in our DFT code, with a search for lower electronic states, 2 runs (84 to 96 atoms): 88 to 89 s each on 16 vCPUs (AMD EPYC).", "optB88-vdW single point on a slab in our DFT code, with a search for lower electronic states, 2 runs (84 to 96 atoms): 42 to 53 s each on 16 vCPUs (AMD EPYC).", "RPBE single point on a slab in our DFT code, with a search for lower electronic states, 2 runs (84 to 96 atoms): 21 to 38 s each on 16 vCPUs (AMD EPYC).", "searches for saddles and their ends with a learned potential, and not DFT (96 atoms): 20 s on one shared H100.", "rev-vdW-DF2 force constants of an adsorbate by finite differences in our DFT code, 2 runs (96 atoms): 624 to 697 s each on 16 vCPUs (AMD EPYC)."]}